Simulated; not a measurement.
{"title": "Diffusion of Sb through MoP, as an interstitial", "series": ["Guests in MoP, between the sites", "Sb in conducting borides, oxides and phosphides, between the sites"], "method": "Plane-wave PAW DFT in our DFT code, in a neutral periodic cell of the ideal crystal, of fixed size, at 0 K, with no zero-point energy or spin–orbit coupling. The learned potentials PET-MAD-S 1.6 and PET-OMat-S 1.0 proposed starting structures, and give none of the values. r²SCAN relaxed them with quicker settings: a 2×2×2 k-mesh, a smearing of 0.2 eV, coarser grids, larger cores for a host's late metals, and plane waves that fade out around 390 eV. r²SCAN's energies are single points at those structures, on a 5×5×5 mesh (interpolated from a coarser one) with that cutoff at 450 eV and a search for lower electronic and magnetic states, and are extrapolated from a smearing of 0.1 eV to none. PBEsol, RPBE and optB86b-vdW gave single points on the coarse mesh, with spin only where r²SCAN has moments and with those structures stretched to each one's own lattice, and take r²SCAN's correction for the mesh.", "search": "As the barrier was high, each potential led a search of its own. In the one that is kept, the potential found 23 forms and tried 116 paths between them. Over both, r²SCAN made 93 relaxations, screened the saddles that could matter by single points, and made 104 climbing-image elastic bands, from bent starts. No saddle's vibrations were calculated. The search lets the guest push out a host atom that stays near, but adds no other defect to the ideal crystal. This is diffusion through the perfect lattice, while in a real film grain boundaries are often much faster.", "definitions": "The migration barrier is the highest saddle of the lowest path found on which the guest can travel without end, over the defect's lowest form. The highest saddle over the guest's own element is the solution energy plus the barrier. The guest comes from rhombohedral Sb. A relaxation volume is by how much the defect would swell the crystal at a fixed shape (which the bulk modulus also assumes), and directions are on the conventional cell's three axes.", "known_errors": "Interstitials' barriers in compounds haven't been checked against measurements. In tests, a final mesh 1.6 times as dense moved 9 barriers by 0.01 eV on average (0.4% of their size, and 0.03 eV at most), and 21 vacancies' formation energies by 0.03 eV on average (1.4% of their size, and 0.13 eV at most). Cells of twice the size moved 14 barriers by 0.09 eV on average (3.0% of their size, and 0.39 eV at most), and 12 vacancies' formation energies by 0.07 eV on average (2.3% of their size, and 0.29 eV at most). VASP in our DFT code's place moved 7 barriers by 0.01 eV on average (0.3% of their size, and 0.02 eV at most), and 4 vacancies' formation energies by 0.01 eV on average (0.3% of their size, and 0.02 eV at most). The search can miss a lower path or form. Of 53 routes that a test searched again, twice as hard and with other potentials, 4 ended with a saddle or a resting form over 0.1 eV lower, and 2 with one that much higher, by up to 23% of the barrier. ", "host": {"name": "MoP", "structure": "WC type", "space_group": "P-6m2 (187)", "r²SCAN lattice constants, Å": [3.236, 3.236, 3.181], "r²SCAN bulk modulus, GPa": 233, "supercell": "128 sites, at least 12.73 Å from their images", "formation energy, eV per atom": {"r²SCAN": -0.71, "PBEsol": -0.76, "RPBE": -0.63, "optB86b-vdW": -0.69}, "r²SCAN mean Bader charges, e": {"Mo": 0.81, "P": -0.81}, "r²SCAN chemical potentials, in eV from the pure elements'": {"Mo-rich": {"Mo": 0.0, "P": -1.41}, "P-rich": {"Mo": -1.41, "P": 0.0}}}, "values": {"migration barrier, eV": {"r²SCAN": 3.95, "PBEsol": 3.96, "RPBE": 3.68, "optB86b-vdW": 3.81}, "solution energy, eV": {"r²SCAN": 7.72, "PBEsol": 7.52, "RPBE": 7.34, "optB86b-vdW": 7.48}, "highest saddle over the guest's own element, eV": {"r²SCAN": 11.67, "PBEsol": 11.48, "RPBE": 11.02, "optB86b-vdW": 11.29}, "directions": "That barrier is for travel along [0 0 1] or any equivalent.", "migration barrier in all three dimensions (an upper bound), eV": {"r²SCAN": 4.02, "PBEsol": 3.96, "RPBE": 3.83, "optB86b-vdW": 3.95}, "with the guest never resting on a host atom's site": {"lowest such form over the lowest of all, eV": {"r²SCAN": 3.24, "PBEsol": 3.35, "RPBE": 3.06, "optB86b-vdW": 3.17}, "migration barrier from that form, eV": {"r²SCAN": 0.83, "PBEsol": 0.88, "RPBE": 0.82, "optB86b-vdW": 0.84}}, "agreement": "r²SCAN, PBEsol, RPBE and optB86b-vdW put the migration barrier from 3.68 to 3.96 eV, a spread of 7% of r²SCAN's value."}, "rates": {"about": "Each is log₁₀ of a rate in s⁻¹, as ν exp(−E/kT) with that functional's energy. ν is 4 THz, the frequency in a sine-shaped well of the limiting hop's r²SCAN height, length and mass. That leaves out the entropy and the number of equivalent hops, which can add two or more decades, and an error of 0.1 eV is 0.75 decades at 400 °C.", "one interstitial's passages over the highest saddle": {"100 °C": {"r²SCAN": -40.7, "PBEsol": -40.8, "RPBE": -37.1, "optB86b-vdW": -38.9}, "400 °C": {"r²SCAN": -17.0, "PBEsol": -17.0, "RPBE": -14.9, "optB86b-vdW": -15.9}, "800 °C": {"r²SCAN": -5.9, "PBEsol": -6.0, "RPBE": -4.7, "optB86b-vdW": -5.3}}}, "the lowest form, in r²SCAN": {"form": "The guest is on a site of P, 0.06 Å from its centre. An atom of P (2.6 Å from the guest) lies off the sites, 2.19 Å from an atom of Mo.", "guest's nearest atoms' distances, Å": {"Mo": [2.57, 2.58, 2.61, 2.61, 2.71, 2.71], "P": [2.6, 3.12, 3.22, 3.23, 3.23, 3.34, 3.34]}, "guest's Bader charge, e": -0.01, "guest's Bader volume, Å³": 17.8, "guest's moment, μB": 0.0, "relaxation volume, Å³": 28.0, "atoms around the guest (x y z from it, Å)": "Mo 0.00 -1.98 1.64; Mo 0.00 -1.95 -1.68; P 0.00 1.95 -1.72; Mo -1.74 1.06 1.63; Mo 1.74 1.06 1.63; Mo -1.94 0.88 -1.67; Mo 1.94 0.88 -1.67; P 0.00 0.05 3.12; P 0.00 -0.04 -3.22; P -1.63 -2.78 -0.02; P 1.63 -2.78 -0.02; P -3.34 0.01 0.06; P 3.34 0.01 0.06; P -1.66 2.91 -0.01; P 1.67 2.91 -0.01"}, "the highest saddle, in r²SCAN": {"on a hop in which": "the guest moves 1.77 Å, an atom of P moves 1.7 Å and an atom of Mo moves 1.4 Å", "guest's nearest atoms' distances, Å": {"P": [2.44, 2.61, 2.67, 2.81], "Mo": [2.5, 2.67, 2.74, 2.89]}, "guest's Bader charge, e": 0.27, "guest's Bader volume, Å³": 17.6, "guest's moment, μB": 0.0, "relaxation volume, Å³": 33.2, "atoms around the guest (x y z from it, Å)": "P 0.22 2.20 1.03; Mo 0.62 -2.13 -1.16; P -1.51 -1.85 1.04; P 0.21 1.19 -2.38; Mo -1.49 2.12 -0.65; Mo 0.19 -0.86 2.59; P 1.86 -1.87 0.95; Mo 1.89 2.09 -0.65; P -1.49 -1.75 -2.26; Mo -3.07 -0.77 -0.62; P -3.06 1.09 0.98"}, "path": {"about": "Energies here are r²SCAN's with the quicker settings, over form A, which is the lowest with the final ones. These hops can be repeated without end, and each round advances the guest by 3.18 Å along [0 0 1] on average.", "forms": {"A": {"energy, eV": 0.0, "form": "The guest is on a site of P, 0.06 Å from its centre. An atom of P (2.6 Å from the guest) lies off the sites, 2.19 Å from an atom of Mo."}, "B": {"energy, eV": 1.65, "form": "The guest is on a site of P, 0.38 Å from its centre. An atom of P (2.4 Å from the guest) lies off the sites, 2.14 Å from an atom of P."}, "C": {"energy, eV": 3.16, "form": "The guest lies off the sites, 0.86 Å from the nearest. Empty or shared site: Mo (0.9 Å from the guest). An atom of Mo (2.5 Å from the guest) lies off the sites, 2.13 Å from an atom of P."}}, "hops": [{"from": "A", "to": "B", "in which": "an atom of P moves 1.71 Å", "top, eV": 1.94}, {"from": "B", "to": "C", "in which": "the guest moves 1.77 Å, an atom of P moves 1.7 Å and an atom of Mo moves 1.4 Å", "top, eV": 3.83}, {"from": "C", "to": "C", "in which": "an atom of Mo moves 1.29 Å", "top, eV": 3.66}, {"from": "C", "to": "B", "in which": "the guest moves 1.77 Å, an atom of P moves 1.7 Å and an atom of Mo moves 1.4 Å", "top, eV": 3.83}, {"from": "B", "to": "A", "in which": "an atom of P moves 1.71 Å", "top, eV": 1.94}]}, "run_times": ["r²SCAN relaxation of the perfect supercell, in our DFT code (128 atoms): 72 s on 16 vCPUs (AMD EPYC).", "r²SCAN single points at the full cutoff, on the fine mesh with a search for lower electronic states, and on the coarse mesh, in our DFT code (128 atoms): 1,116 s on 16 vCPUs (Intel Xeon).", "single points in PBEsol, RPBE, optB86b-vdW, in our DFT code (128 atoms): 131 s on 8 vCPUs (AMD EPYC).", "relaxations of a reference crystal or molecule in each functional, in our DFT code, 8 runs (1 to 8 atoms): 5 to 62 s each on 8 vCPUs (AMD EPYC).", "a search for forms and paths with the learned potential PET-OMat-S 1.0, which only proposes structures, 2 runs (129 atoms): 1,211 to 1,446 s each on 8 vCPUs (AMD EPYC).", "a stretch of the search for the lowest path, which is many r²SCAN relaxations and elastic bands, in our DFT code, 2 runs (129 atoms): 1,050 to 2,117 s each on one H100.", "a search for forms and paths with the learned potential PET-MAD-S 1.6, which only proposes structures (129 atoms): 3,153 s on 8 vCPUs (Intel Xeon).", "r²SCAN single points at the full cutoff, on the fine mesh with a search for lower electronic states, and on the coarse mesh, in our DFT code, 7 runs (129 atoms): 35 to 44 s each on one H100.", "single points in PBEsol, RPBE, optB86b-vdW, in our DFT code (129 atoms): 37 s on one H100."]}